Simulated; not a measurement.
{"formula": "AgCd2GaS4", "space_group": "I-42m", "property": "point defect", "of": {"defect": "In on Cd's site"}, "method": {"name": "r²SCAN supercell at one k-point, searched from several starting structures in PBEsol, corrected for its size, and set against HSE06's band edges", "program": "VASP 6.6.1, with our DFT code for the band edges and the permittivity, and pydefect 0.10.1 for the correction"}, "notes": ["Charges from +1 to −1 were calculated, in a supercell of 48 atoms whose images lie 10.7 Å apart. There, at one mean-value k-point, away from Γ, VASP relaxed eight defect structures with PBEsol, and then, with r²SCAN, the best at each charge that the defect held. A relaxation stops, often at its first step in the second functional, once it is predicted to gain under 4 meV more in the first or 8 meV in the second, and that gain is counted. One that runs out of steps may have up to 50 meV left. The size correction (after Kumagai and Oba) uses a static permittivity of 9.0 to 9.2 by axis.", "Only the nearest neighbours are listed, so longer bonds may be left out.", "The remaining notes are on the crystal's structure and ground state.", "r²SCAN puts Cu's and Ag's filled d levels too high, so such a compound's gap is typically 0.6 to 1.1 eV too narrow, and can close."], "caution": "Some of these results are doubtful; see the notes after them.", "structure": {"cell": {"a": 5.829, "c": 11.036}, "sites": [["Ag", "2a", 0, 0, 0], ["Cd", "4d", 0, 0.5, 0.25], ["Ga", "2b", 0, 0, 0.5], ["S", "8i", 0.2292, 0.2292, 0.3834]], "relaxed_in": "r²SCAN", "starting_structure": "a calculated one from the Alexandria database"}, "values": {"host_band_gap_eV": 2.1, "stable_charges": [1, 0], "transition_levels": [{"charges": "+1/0", "above_valence_band_eV": 2.07, "below_conduction_band_eV": 0.03, "kind": "shallow donor"}], "formation_energy_with_fermi_level_at_valence_band_top_eV": {"+1": -1.13, "0": 0.94, "-1": 3.81}, "formation_energy_with_fermi_level_in_mid_gap_eV": -0.08, "growth_for_these_energies": {"favours_the_defect": "most", "chemical_potentials_from_elements_at_0_K_eV": {"In": -0.89, "Cd": -0.85}, "in_equilibrium_with": ["elemental Ag", "solid CdS from the Materials Project", "solid AgGaS₂ from the Materials Project", "solid CdGa₂S₄ from the Materials Project", "solid CdIn₂S₄ from the Materials Project"]}}, "ground_state": {"method": "r²SCAN", "program": "our DFT code", "energy_above_hull_meV_per_atom": 1, "magnetic_order": "none"}, "notes_on_the_results": {"notes": ["Aligned by the mean electrostatic potential, HSE06's valence-band top lies 0.46 eV below r²SCAN's, and its conduction-band bottom 0.21 eV above r²SCAN's, whose gap is 1.43 eV with the supercell's settings. Unless it is said below, a deep level stays put while those edges move, so its depth changes by that edge's shift.", "The level (+1/0) is shallow: no deeper state of its electron was found by a search that began in PBEsol, and a hydrogen-like model with a calculated band mass of 0.18 free-electron masses binds it by roughly 0.029 eV. No negative state was found to be stable in the gap (though the crossing (+1/−1) lies only 0.37 eV inside the conduction band).", "At a charge of +1, it has 4 S at 2.47 Å, where Cd had 4 S at 2.54 Å.", "At a charge of −1 it or the atoms near it can rearrange, but the best such structure that was found misses being stable by 0.76 eV where it comes nearest: it has 4 S at 2.78 to 2.83 Å, where Cd had 4 S at 2.54 Å.", "With the Fermi level less than 1.13 eV above the valence-band top its energy is below zero, so it would form until it had pushed the Fermi level back.", "Another form of this crystal is 2 meV per atom lower, so this one may be unstable to a distortion that this supercell can't hold."], "on_the_method": {"known_error": "Twenty donors' levels were 0.15 eV from measured ones on average, but the seven deeper than 0.1 eV were 0.4 off and the worst 1.4; formation energies were 0.5 eV off for Schottky and Frenkel pairs, nearly all in halides, and a like calculation of neutral oxygen vacancies was 0.8 eV off."}}, "run_times": {"this_property": ["Our DFT code, r²SCAN single point (8 atoms, 75 k-points): 6 s on 4 vCPUs (AMD EPYC).", "Our DFT code, HSE06 single point with band energies (8 atoms, 75 k-points, bands at 2 k-points): 48 s on 16 vCPUs (AMD EPYC).", "Our DFT code, r²SCAN single point with band energies (8 atoms, 5×5×5 k-mesh, bands at 4 k-points): 8 s on 4 vCPUs (AMD EPYC).", "Our DFT code, r²SCAN DFPT Γ-point phonons, permittivity and Born charges with their ground state (8 atoms, 147 k-points, further k-points of its own for the field's response): 43 s on 16 vCPUs (AMD EPYC).", "pydefect, finite-size charge corrections, 13 runs: 2 to 3 s each on 4 vCPUs (AMD EPYC), summing to 29 s.", "Its runs, timed or not, include those on the perfect crystal, and any on an element, but not those behind its hull of competing phases."]}}